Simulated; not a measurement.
{"formula": "C7H9LiO9S", "space_group": "P-1", "property": "band gap", "method": {"name": "HSE06, without phonons or spin–orbit coupling, but for the values that name the coupling", "program": "dft", "known_error": "In our tests on crystals other than halides to which it gave 4 to 6 eV, HSE06 missed 14 measured band gaps by 0.4 eV on average, nearly always too narrow, and 28 edges of absorption by as much, either way."}, "notes": ["Coordinates of k are in the reciprocal axes of the conventional cell."], "values": {"band_gap_eV": 4.01, "gap_type": "direct", "valence_top_at": "Γ", "conduction_bottom_at": "Γ", "least_direct_gap_eV": 4.01, "band_gap_with_spin_orbit_eV": 4.01}, "structure": {"cell": {"a": 6.556, "b": 7.146, "c": 11.551, "alpha": 83.52, "beta": 78.67, "gamma": 68.61}, "sites": [["Li", "2i", 0.2222, 0.0243, 0.4801], ["H", "2i", -0.0054, 0.0854, 0.3256], ["H", "2i", 0.0503, 0.6353, 0.8133], ["H", "2i", 0.1418, 0.7254, 0.6033], ["H", "2i", 0.0856, 0.5984, 0.3669], ["H", "2i", 0.1581, 0.3434, 0.9007], ["H", "2i", 0.2435, 0.781, 0.1306], ["H", "2i", 0.3169, 0.6133, 0.3601], ["H", "2i", 0.3591, 0.3094, 0.3429], ["H", "2i", 0.4717, 0.3896, 0.1495], ["C", "2i", 0.1192, 0.1247, 0.1018], ["C", "2i", 0.2389, 0.1842, 0.888], ["C", "2i", 0.2312, 0.0514, 0.9859], ["C", "2i", 0.3463, 0.114, 0.778], ["C", "2i", 0.3342, 0.8416, 0.9703], ["C", "2i", 0.4555, 0.9046, 0.7633], ["C", "2i", 0.4464, 0.7707, 0.8596], ["O", "2i", 0.0331, 0.3225, 0.1078], ["O", "2i", 0.056, 0.8675, 0.5931], ["O", "2i", 0.1045, 0.0094, 0.1894], ["O", "2i", 0.1962, 0.2412, 0.5812], ["O", "2i", 0.2416, 0.484, 0.6957], ["O", "2i", 0.241, 0.5376, 0.331], ["O", "2i", 0.328, 0.7066, 0.0591], ["O", "2i", 0.4355, 0.1568, 0.344], ["O", "2i", 0.4348, 0.7656, 0.4105], ["S", "2i", 0.3369, 0.2793, 0.6534]], "relaxed_in": "r²SCAN+rVV10", "starting_structure": "a measured one from the Crystallography Open Database"}, "ground_state": {"method": "r²SCAN+rVV10", "program": "dft", "energy_above_hull_meV_per_atom": 110, "band_gap_eV": 3.23, "magnetic_order": "none"}, "notes_on_the_results": {"notes": ["The conduction bands are as low at the zone-boundary point k = (0, 0, 0.5), to within 0.01 eV.", "Spin–orbit coupling doesn't change the gap in r²SCAN on this structure, and so is taken not to change HSE06's.", "The remaining notes are on the crystal's structure and ground state.", "Its volume ends 7% smaller than in the measured structure from which it began. The calculation leaves out thermal and zero-point expansion."]}, "run_times": {"this_property": ["HSE06 single point with band energies (54 atoms, 12 k-points, bands at 6 k-points): 25 s on 16 vCPUs (AMD EPYC).", "r²SCAN single point, 2 runs (54 atoms): 8 s (24 k-points) and 20 s (90 k-points) on 16 vCPUs (AMD EPYC).", "r²SCAN single point with band energies, 2 runs (54 atoms, 24 k-points): 10 s (bands at 16 k-points) and 23 s (bands at 87 k-points) on 16 vCPUs (AMD EPYC).", "r²SCAN+SOC single point with band energies (54 atoms, 24 k-points, with a search for the band edges over many further k-points): 26 s on 16 vCPUs (AMD EPYC).", "Together these used 30 vCPU-minutes.", "Of these, the runs added for a study of the band edges with spin–orbit coupling (methods run: r²SCAN, r²SCAN+SOC) used 23 vCPU-minutes.", "A calculation may also rest on runs that weren't added for it."]}}